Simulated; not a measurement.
{"material": "amorphous Al₂Sr₂O₅ on GaN", "family": "amorphous insulators on GaN and silicon carbide", "design": {"channel": "GaN", "host": "Al", "guest": "Sr", "share": 0.5, "nitrogen": 0}, "what": "one periodic stack of amorphous Al₂Sr₂O₅ and GaN(0001), with two interfaces", "formula": "Al26Ga120Sr26H18N120O74", "method": "Quenched from the melt with the learned potential PET-MAD, and partly relaxed in r²SCAN with the channel's inner planes held. The barriers use this stack's line-up, HSE06 edges for the channel, and dielectric-dependent PBE0 edges for the vibrating glass. The channel is two mirrored halves, whose backs are capped with hydrogen and face each other across a gap.", "check_against_measurements": {"summary": "Barriers for holes were compared with 18 photoemission values from three groups, mostly of simple oxides on GaN. A change of insulator within one group's values was 0.63 eV off, against 1.03 eV for predicting no change, but among the metal oxides alone it was hardly better than predicting no change. Barriers for electrons failed the same check (1.6 eV off, no better than no change), and oxynitrides, the interface's own dipole and the other properties are unchecked.", "properties": {"barrier for holes": {"bar": "missed, with an error in a change of 0.63 eV, where 0.5 was allowed and predicting no change gives 1.03", "least_change_taken_as_resolved": "0.65 eV"}}, "failed": {"barrier for electrons": "an error in a change of 1.63 eV, against a bar of 0.50 and 1.60 for predicting no change"}}, "known_limit": "Against 12 measured cases on GaN and SiC, ten of this method's conduction edges were within about 0.8 eV, as often high as low. MgO's was about 3 eV too low, and that of an oxide of Al and Ti 1.5 eV too high. So a change in the barrier for electrons between insulators was no better than predicting none.", "caveats": ["By our own rule, a cell is partly crystallised if its cations' strongest Bragg peak is over half a perfect crystal's. Glassy ones have 0.15 to 0.4 of it, and some lie between.", "The hybrid's gaps of these glasses can miss those of real films by about 2 eV either way. Silica's is 9.9 eV against a measured 8.9 (Afanas'ev and Stesmans, 2000), and MgO's barriers on GaN are 2.3 eV for holes and 0.1 for electrons, against a measured 1.2 and 2.8 (Supardan and colleagues, 2019)."], "against_photoemission": "This very pair wasn't compared. In the check's Al₂O₃ on GaN, the insulator's conduction edge over the channel's valence edge is 0.13 eV above the median of 3 series of measurements (whose values span 0.8 eV), and the barrier for holes is within 0.1 eV of the median of 2 series of measurements (whose values span 0.8 eV). In the check's Al₀.₆₄Ti₀.₃₆O₁.₆₈ on GaN, the insulator's conduction edge over the channel's valence edge is 1.55 eV above one group's measured value, and the barrier for holes is 0.66 eV above one group's measured value. This design may miss by another amount.", "quench_ps": 13.8, "partly_crystallised": false, "strongest_bragg_peak_of_the_cations": 0.187, "barriers_ev": {"electrons": 2.208, "holes": 0.783}, "r2scan_gap_at_one_k_point_ev": 1.614, "largest_force_left_ev_angstrom": 0.059, "structure_from_learned_potential": {"lattice_angstrom": [[9.567, 5.524, 0.0], [-9.567, 5.524, 0.0], [0.0, 0.0, 49.403]], "sites_fractional": [["Ga", 0.0063, 0.4982, 0.5683], ["Ga", 0.171, 0.8323, 0.5685], ["Ga", 0.0031, 0.9981, 0.5698], ["Ga", 0.1697, 0.3294, 0.5606], ["Ga", 0.3357, 0.664, 0.5676], ["Ga", 0.348, 0.1675, 0.5695], ["Ga", 0.5047, 0.5041, 0.571], ["Ga", 0.6705, 0.8331, 0.5678], ["Ga", 0.5012, 0.9963, 0.5675], ["Ga", 0.6712, 0.3336, 0.5587], ["Ga", 0.8327, 0.6629, 0.5714], ["Ga", 0.837, 0.1625, 0.5669], ["N", 0.1681, 0.6643, 0.5546], ["N", 0.3361, 0.9986, 0.5543], ["N", 0.1744, 0.1634, 0.5561], ["N", 0.3368, 0.4975, 0.555], ["N", 0.5033, 0.8303, 0.5542], ["N", 0.5057, 0.3392, 0.5544], ["N", 0.6697, 0.665, 0.5556], ["N", 0.8397, 1.0, 0.5542], ["N", 0.6703, 0.1645, 0.5548], ["N", 0.8404, 0.5008, 0.5547], ["N", 0.0009, 0.8302, 0.5568], ["N", 0.0022, 0.3297, 0.554], ["Ga", 0.1673, 0.6672, 0.5155], ["Ga", 0.3332, 0.9993, 0.5155], ["Ga", 0.1671, 0.1633, 0.5152], ["Ga", 0.3362, 0.5022, 0.5149], ["Ga", 0.5008, 0.8327, 0.5153], ["Ga", 0.4978, 0.3344, 0.5147], ["Ga", 0.6674, 0.6663, 0.5163], ["Ga", 0.8341, 0.999, 0.5153], ["Ga", 0.6665, 0.1636, 0.5143], ["Ga", 0.8369, 0.5037, 0.5147], ["Ga", 0.9999, 0.8325, 0.5166], ["Ga", 0.9988, 0.3333, 0.5143], ["N", 0.0, 0.5, 0.5024], ["N", 0.1667, 0.8333, 0.5024], ["N", 0.0, 0.0, 0.5024], ["N", 0.1667, 0.3333, 0.5024], ["N", 0.3333, 0.6667, 0.5024], ["N", 0.3333, 0.1667, 0.5024], ["N", 0.5, 0.5, 0.5024], ["N", 0.6667, 0.8333, 0.5024], ["N", 0.5, 0.0, 0.5024], ["N", 0.6667, 0.3333, 0.5024], ["N", 0.8333, 0.6667, 0.5024], ["N", 0.8333, 0.1667, 0.5024], ["Ga", 0.0, 0.5, 0.4628], ["Ga", 0.1667, 0.8333, 0.4628], ["Ga", 0.0, 0.0, 0.4628], ["Ga", 0.1667, 0.3333, 0.4628], ["Ga", 0.3333, 0.6667, 0.4628], ["Ga", 0.3333, 0.1667, 0.4628], ["Ga", 0.5, 0.5, 0.4628], ["Ga", 0.6667, 0.8333, 0.4628], ["Ga", 0.5, 0.0, 0.4628], ["Ga", 0.6667, 0.3333, 0.4628], ["Ga", 0.8333, 0.6667, 0.4628], ["Ga", 0.8333, 0.1667, 0.4628], ["N", 0.1667, 0.6667, 0.4498], ["N", 0.3333, 1.0, 0.4498], ["N", 0.1667, 0.1667, 0.4498], ["N", 0.3333, 0.5, 0.4498], ["N", 0.5, 0.8333, 0.4498], ["N", 0.5, 0.3333, 0.4498], ["N", 0.6667, 0.6667, 0.4498], ["N", 0.8333, 1.0, 0.4498], ["N", 0.6667, 0.1667, 0.4498], ["N", 0.8333, 0.5, 0.4498], ["N", 0.0, 0.8333, 0.4498], ["N", 1.0, 0.3333, 0.4498], ["Ga", 0.1667, 0.6667, 0.4102], ["Ga", 0.3333, 1.0, 0.4102], ["Ga", 0.1667, 0.1667, 0.4102], ["Ga", 0.3333, 0.5, 0.4102], ["Ga", 0.5, 0.8333, 0.4102], ["Ga", 0.5, 0.3333, 0.4102], ["Ga", 0.6667, 0.6667, 0.4102], ["Ga", 0.8333, 1.0, 0.4102], ["Ga", 0.6667, 0.1667, 0.4102], ["Ga", 0.8333, 0.5, 0.4102], ["Ga", 0.0, 0.8333, 0.4102], ["Ga", 1.0, 0.3333, 0.4102], ["N", 0.0, 0.5, 0.3973], ["N", 0.1667, 0.8333, 0.3973], ["N", 0.0, 0.0, 0.3973], ["N", 0.1667, 0.3333, 0.3973], ["N", 0.3333, 0.6667, 0.3973], ["N", 0.3333, 0.1667, 0.3973], ["N", 0.5, 0.5, 0.3973], ["N", 0.6667, 0.8333, 0.3973], ["N", 0.5, 0.0, 0.3973], ["N", 0.6667, 0.3333, 0.3973], ["N", 0.8333, 0.6667, 0.3973], ["N", 0.8333, 0.1667, 0.3973], ["Ga", 0.0, 0.5, 0.3576], ["Ga", 0.1667, 0.8333, 0.3576], ["Ga", 0.0, 0.0, 0.3576], ["Ga", 0.1667, 0.3333, 0.3576], ["Ga", 0.3333, 0.6667, 0.3576], ["Ga", 0.3333, 0.1667, 0.3576], ["Ga", 0.5, 0.5, 0.3576], ["Ga", 0.6667, 0.8333, 0.3576], ["Ga", 0.5, 0.0, 0.3576], ["Ga", 0.6667, 0.3333, 0.3576], ["Ga", 0.8333, 0.6667, 0.3576], ["Ga", 0.8333, 0.1667, 0.3576], ["N", 0.1667, 0.6667, 0.3447], ["N", 0.3333, 1.0, 0.3447], ["N", 0.1667, 0.1667, 0.3447], ["N", 0.3333, 0.5, 0.3447], ["N", 0.5, 0.8333, 0.3447], ["N", 0.5, 0.3333, 0.3447], ["N", 0.6667, 0.6667, 0.3447], ["N", 0.8333, 1.0, 0.3447], ["N", 0.6667, 0.1667, 0.3447], ["N", 0.8333, 0.5, 0.3447], ["N", 0.0, 0.8333, 0.3447], ["N", 1.0, 0.3333, 0.3447], ["H", 0.3333, 1.0, 0.324], ["H", 0.1667, 0.1667, 0.324], ["H", 0.3333, 0.5, 0.324], ["H", 0.5, 0.8333, 0.324], ["H", 0.6667, 0.6667, 0.324], ["H", 0.6667, 0.1667, 0.324], ["H", 0.8333, 0.5, 0.324], ["H", 0.0, 0.8333, 0.324], ["H", 1.0, 0.3333, 0.324], ["Ga", 0.0024, 0.5051, 0.0075], ["Ga", 0.1665, 0.8413, 0.9991], ["Ga", 0.0023, 0.0065, 0.0001], ["Ga", 0.1676, 0.3341, 0.0003], ["Ga", 0.3373, 0.6621, 0.9974], ["Ga", 0.3392, 0.1801, 0.9993], ["Ga", 0.5112, 0.5022, 0.0003], ["Ga", 0.6678, 0.8384, 0.9986], ["Ga", 0.4824, 0.9864, 0.9982], ["Ga", 0.6792, 0.3253, 0.9993], ["Ga", 0.8329, 0.6743, 0.9998], ["Ga", 0.8285, 0.1836, 0.0002], ["N", 0.172, 0.6728, 0.0119], ["N", 0.3299, 0.0056, 0.0126], ["N", 0.1669, 0.1697, 0.0137], ["N", 0.3375, 0.4981, 0.0122], ["N", 0.497, 0.8294, 0.0122], ["N", 0.5162, 0.338, 0.0128], ["N", 0.6712, 0.6755, 0.0139], ["N", 0.835, 0.0126, 0.0107], ["N", 0.6507, 0.1505, 0.014], ["N", 0.834, 0.5057, 0.0123], ["N", 0.9989, 0.8374, 0.0131], ["N", 0.0013, 0.3377, 0.0144], ["Ga", 0.1704, 0.6702, 0.0527], ["Ga", 0.3339, 0.0017, 0.052], ["Ga", 0.167, 0.1667, 0.0526], ["Ga", 0.3343, 0.5002, 0.0519], ["Ga", 0.5002, 0.8333, 0.0517], ["Ga", 0.5019, 0.3337, 0.0522], ["Ga", 0.6671, 0.6681, 0.0527], ["Ga", 0.8332, 0.0013, 0.0516], ["Ga", 0.6635, 0.1638, 0.0528], ["Ga", 0.8307, 0.5006, 0.0531], ["Ga", 0.0001, 0.8341, 0.0524], ["Ga", 0.0003, 0.3317, 0.0538], ["N", 0.0, 0.5, 0.0655], ["N", 0.1667, 0.8333, 0.0655], ["N", 0.0, 0.0, 0.0655], ["N", 0.1667, 0.3333, 0.0655], ["N", 0.3333, 0.6667, 0.0655], ["N", 0.3333, 0.1667, 0.0655], ["N", 0.5, 0.5, 0.0655], ["N", 0.6667, 0.8333, 0.0655], ["N", 0.5, 0.0, 0.0655], ["N", 0.6667, 0.3333, 0.0655], ["N", 0.8333, 0.6667, 0.0655], ["N", 0.8333, 0.1667, 0.0655], ["Ga", 0.0, 0.5, 0.1051], ["Ga", 0.1667, 0.8333, 0.1051], ["Ga", 0.0, 0.0, 0.1051], ["Ga", 0.1667, 0.3333, 0.1051], ["Ga", 0.3333, 0.6667, 0.1051], ["Ga", 0.3333, 0.1667, 0.1051], ["Ga", 0.5, 0.5, 0.1051], ["Ga", 0.6667, 0.8333, 0.1051], ["Ga", 0.5, 0.0, 0.1051], ["Ga", 0.6667, 0.3333, 0.1051], ["Ga", 0.8333, 0.6667, 0.1051], ["Ga", 0.8333, 0.1667, 0.1051], ["N", 0.1667, 0.6667, 0.1181], ["N", 0.3333, 1.0, 0.1181], ["N", 0.1667, 0.1667, 0.1181], ["N", 0.3333, 0.5, 0.1181], ["N", 0.5, 0.8333, 0.1181], ["N", 0.5, 0.3333, 0.1181], ["N", 0.6667, 0.6667, 0.1181], ["N", 0.8333, 1.0, 0.1181], ["N", 0.6667, 0.1667, 0.1181], ["N", 0.8333, 0.5, 0.1181], ["N", 0.0, 0.8333, 0.1181], ["N", 1.0, 0.3333, 0.1181], ["Ga", 0.1667, 0.6667, 0.1577], ["Ga", 0.3333, 1.0, 0.1577], ["Ga", 0.1667, 0.1667, 0.1577], ["Ga", 0.3333, 0.5, 0.1577], ["Ga", 0.5, 0.8333, 0.1577], ["Ga", 0.5, 0.3333, 0.1577], ["Ga", 0.6667, 0.6667, 0.1577], ["Ga", 0.8333, 1.0, 0.1577], ["Ga", 0.6667, 0.1667, 0.1577], ["Ga", 0.8333, 0.5, 0.1577], ["Ga", 0.0, 0.8333, 0.1577], ["Ga", 1.0, 0.3333, 0.1577], ["N", 0.0, 0.5, 0.1707], ["N", 0.1667, 0.8333, 0.1707], ["N", 0.0, 0.0, 0.1707], ["N", 0.1667, 0.3333, 0.1707], ["N", 0.3333, 0.6667, 0.1707], ["N", 0.3333, 0.1667, 0.1707], ["N", 0.5, 0.5, 0.1707], ["N", 0.6667, 0.8333, 0.1707], ["N", 0.5, 0.0, 0.1707], ["N", 0.6667, 0.3333, 0.1707], ["N", 0.8333, 0.6667, 0.1707], ["N", 0.8333, 0.1667, 0.1707], ["Ga", 0.0, 0.5, 0.2103], ["Ga", 0.1667, 0.8333, 0.2103], ["Ga", 0.0, 0.0, 0.2103], ["Ga", 0.1667, 0.3333, 0.2103], ["Ga", 0.3333, 0.6667, 0.2103], ["Ga", 0.3333, 0.1667, 0.2103], ["Ga", 0.5, 0.5, 0.2103], ["Ga", 0.6667, 0.8333, 0.2103], ["Ga", 0.5, 0.0, 0.2103], ["Ga", 0.6667, 0.3333, 0.2103], ["Ga", 0.8333, 0.6667, 0.2103], ["Ga", 0.8333, 0.1667, 0.2103], ["N", 0.1667, 0.6667, 0.2232], ["N", 0.3333, 1.0, 0.2232], ["N", 0.1667, 0.1667, 0.2232], ["N", 0.3333, 0.5, 0.2232], ["N", 0.5, 0.8333, 0.2232], ["N", 0.5, 0.3333, 0.2232], ["N", 0.6667, 0.6667, 0.2232], ["N", 0.8333, 1.0, 0.2232], ["N", 0.6667, 0.1667, 0.2232], ["N", 0.8333, 0.5, 0.2232], ["N", 0.0, 0.8333, 0.2232], ["N", 1.0, 0.3333, 0.2232], ["H", 0.3333, 1.0, 0.2439], ["H", 0.1667, 0.1667, 0.2439], ["H", 0.3333, 0.5, 0.2439], ["H", 0.5, 0.8333, 0.2439], ["H", 0.6667, 0.6667, 0.2439], ["H", 0.6667, 0.1667, 0.2439], ["H", 0.8333, 0.5, 0.2439], ["H", 0.0, 0.8333, 0.2439], ["H", 1.0, 0.3333, 0.2439], ["O", 0.3326, 0.6654, 0.6043], ["O", 0.3682, 0.8372, 0.6494], ["O", 0.2867, 0.9446, 0.8891], ["O", 0.1791, 0.6935, 0.9211], ["O", 0.198, 0.2567, 0.7862], ["Sr", 0.1904, 0.5538, 0.7242], ["Sr", 0.3907, 0.7962, 0.8177], ["Al", 0.0032, 0.8449, 0.9489], ["O", 0.3305, 0.2886, 0.6649], ["O", 0.0627, 0.3101, 0.6431], ["O", 0.792, 0.1521, 0.8813], ["O", 0.5263, 0.9488, 0.8591], ["Al", 0.4554, 0.9712, 0.8897], ["Sr", 0.8099, 0.6369, 0.8814], ["O", 0.7674, 0.0785, 0.8231], ["O", 0.1314, 0.3277, 0.9639], ["O", 0.0984, 0.4471, 0.7684], ["Al", 0.8685, 0.1634, 0.7293], ["O", 0.8543, 0.0233, 0.7085], ["O", 0.6482, 0.488, 0.6652], ["O", 0.7332, 0.2033, 0.7292], ["O", 0.8829, 0.5056, 0.7784], ["Sr", 0.682, 0.6902, 0.6378], ["O", 0.3311, 0.5891, 0.8563], ["Sr", 0.2157, 0.0494, 0.6347], ["O", 0.9905, 0.8003, 0.7767], ["O", 0.792, 0.2905, 0.9719], ["O", 0.4389, 0.9458, 0.9613], ["Sr", 0.307, 0.4745, 0.6382], ["O", 0.0479, 0.7023, 0.8691], ["Al", 0.8496, 0.6368, 0.7881], ["Al", 0.0663, 0.5778, 0.7807], ["Al", 0.3951, 0.7889, 0.6809], ["O", 0.5349, 0.2112, 0.6828], ["Al", 0.8145, 0.9492, 0.8289], ["O", 0.004, 0.4675, 0.6042], ["O", 0.3301, 0.9932, 0.8151], ["Al", 0.5003, 0.6092, 0.7059], ["Sr", 0.0884, 0.8424, 0.829], ["O", 0.6779, 0.6037, 0.7801], ["Sr", 0.4545, 0.4166, 0.7645], ["O", 0.0784, 0.3375, 0.822], ["Al", 0.9334, 0.3165, 0.6246], ["Sr", 0.6281, 0.8505, 0.7634], ["Al", 0.7181, 0.2636, 0.8877], ["O", 0.9867, 0.6026, 0.6894], ["Al", 0.3676, 0.4805, 0.8367], ["O", 0.134, 0.647, 0.8126], ["O", 0.1817, 0.1979, 0.918], ["Sr", 0.7529, 0.2292, 0.7821], ["Al", 0.1096, 0.7864, 0.6933], ["O", 0.3578, 0.5285, 0.8019], ["Sr", 0.8015, 0.6384, 0.7101], ["O", 0.559, 0.142, 0.9046], ["Al", 0.0674, 0.1715, 0.9449], ["Sr", 0.8207, 0.3539, 0.6897], ["O", 0.0436, 0.835, 0.7216], ["Al", 0.8472, 0.0051, 0.6185], ["O", 0.9201, 0.164, 0.9306], ["O", 0.3987, 0.1838, 0.6042], ["O", 0.6701, 0.251, 0.8522], ["O", 0.4556, 0.6427, 0.7374], ["Al", 0.1832, 0.4099, 0.7926], ["Sr", 0.4657, 0.2374, 0.8334], ["O", 0.707, 0.8576, 0.6037], ["O", 0.8482, 0.1566, 0.6046], ["Sr", 0.614, 0.3725, 0.6232], ["Al", 0.1332, 0.7885, 0.8984], ["O", 0.8009, 0.8809, 0.8615], ["Al", 0.3474, 0.8227, 0.6152], ["O", 0.3475, 0.2385, 0.9652], ["O", 0.6453, 0.6574, 0.9138], ["O", 0.5103, 0.2355, 0.7837], ["O", 0.1591, 0.7007, 0.7555], ["Sr", 0.0375, 0.0398, 0.766], ["Al", 0.69, 0.0996, 0.8512], ["O", 0.2682, 0.0053, 0.757], ["O", 0.5004, 0.5067, 0.6076], ["Sr", 0.3185, 0.0819, 0.932], ["O", 0.8321, 0.6654, 0.8231], ["Al", 0.4001, 0.0507, 0.7827], ["O", 0.2767, 0.8067, 0.7016], ["O", 0.0854, 0.8601, 0.664], ["O", 0.5065, 0.4508, 0.7115], ["O", 0.7924, 0.311, 0.6416], ["O", 0.0166, 0.8398, 0.9138], ["Sr", 0.5565, 0.746, 0.8792], ["Al", 0.4946, 0.3486, 0.6816], ["Sr", 0.4831, 0.0534, 0.7224], ["O", 0.4657, 0.8525, 0.9128], ["O", 0.3821, 0.6205, 0.6819], ["O", 0.2784, 0.2915, 0.8415], ["O", 0.4974, 0.9743, 0.6037], ["Al", 0.6775, 0.688, 0.9481], ["O", 0.0041, 0.015, 0.6073], ["Al", 0.7248, 0.9166, 0.6865], ["O", 0.1949, 0.8307, 0.6055], ["Sr", 0.5979, 0.07, 0.6476], ["Sr", 0.005, 0.6472, 0.6362], ["O", 0.8563, 0.0892, 0.7614], ["Sr", 0.9699, 0.0807, 0.8882], ["Sr", 0.6752, 0.0404, 0.9385], ["O", 0.1509, 0.8492, 0.9625], ["O", 0.8165, 0.623, 0.6073], ["O", 0.5481, 0.5311, 0.8393], ["Al", 0.1254, 0.8347, 0.7522], ["O", 0.6744, 0.8092, 0.8106], ["O", 0.0014, 0.0319, 0.8207], ["Sr", 0.9783, 0.4254, 0.9367], ["O", 0.505, 0.9756, 0.7733], ["O", 0.5685, 0.9246, 0.689], ["Al", 0.6667, 0.6481, 0.8156], ["O", 0.0189, 0.0072, 0.9617], ["Sr", 0.0745, 0.5093, 0.8539], ["Al", 0.1293, 0.2095, 0.8208], ["Sr", 0.3551, 0.4342, 0.9382], ["O", 0.7971, 0.9746, 0.653], ["O", 0.669, 0.7381, 0.6919], ["O", 0.8334, 0.4271, 0.8997], ["O", 0.6762, 0.8368, 0.9614], ["O", 0.5556, 0.5357, 0.9647], ["O", 0.3255, 0.6437, 0.9604], ["Al", 0.3393, 0.7819, 0.9404], ["O", 0.8424, 0.7068, 0.9616], ["Sr", 0.0697, 0.1801, 0.6806], ["O", 0.0106, 0.3045, 0.7118]]}, "structure_after_r2scan": {"lattice_angstrom": [[9.567, 5.524, 0.0], [-9.567, 5.524, 0.0], [0.0, 0.0, 49.403]], "sites_fractional": [["Ga", 0.002, 0.4969, 0.569], ["Ga", 0.1654, 0.8305, 0.5684], ["Ga", 0.9983, 0.9971, 0.5705], ["Ga", 0.1667, 0.3285, 0.5609], ["Ga", 0.3317, 0.6623, 0.5679], ["Ga", 0.3431, 0.1651, 0.5701], ["Ga", 0.4997, 0.5024, 0.5708], ["Ga", 0.6669, 0.8319, 0.5677], ["Ga", 0.496, 0.9934, 0.5683], ["Ga", 0.6685, 0.3328, 0.559], ["Ga", 0.8275, 0.6613, 0.5715], ["Ga", 0.8332, 0.1612, 0.5672], ["N", 0.1641, 0.6626, 0.5547], ["N", 0.3322, 0.997, 0.5545], ["N", 0.1702, 0.1618, 0.5562], ["N", 0.3331, 0.4969, 0.5547], ["N", 0.4995, 0.829, 0.5544], ["N", 0.5019, 0.3367, 0.5547], ["N", 0.6656, 0.6638, 0.5554], ["N", 0.8363, 0.9993, 0.5543], ["N", 0.6659, 0.1623, 0.5551], ["N", 0.8373, 0.5003, 0.5547], ["N", 0.9963, 0.8297, 0.5569], ["N", 0.9989, 0.3289, 0.5544], ["Ga", 0.1667, 0.6669, 0.5157], ["Ga", 0.3329, 0.9992, 0.5157], ["Ga", 0.1666, 0.163, 0.5156], ["Ga", 0.3355, 0.5021, 0.5149], ["Ga", 0.5003, 0.8327, 0.5156], ["Ga", 0.4974, 0.3342, 0.515], ["Ga", 0.667, 0.6663, 0.5163], ["Ga", 0.8339, 0.9989, 0.5155], ["Ga", 0.6659, 0.1632, 0.5146], ["Ga", 0.8367, 0.5038, 0.515], ["Ga", 0.9991, 0.8325, 0.5168], ["Ga", 0.9986, 0.3334, 0.5147], ["N", 0.0, 0.5, 0.5024], ["N", 0.1667, 0.8333, 0.5024], ["N", 0.0, 0.0, 0.5024], ["N", 0.1667, 0.3333, 0.5024], ["N", 0.3333, 0.6667, 0.5024], ["N", 0.3333, 0.1667, 0.5024], ["N", 0.5, 0.5, 0.5024], ["N", 0.6667, 0.8333, 0.5024], ["N", 0.5, 0.0, 0.5024], ["N", 0.6667, 0.3333, 0.5024], ["N", 0.8333, 0.6667, 0.5024], ["N", 0.8333, 0.1667, 0.5024], ["Ga", 0.0, 0.5, 0.4628], ["Ga", 0.1667, 0.8333, 0.4628], ["Ga", 0.0, 0.0, 0.4628], ["Ga", 0.1667, 0.3333, 0.4628], ["Ga", 0.3333, 0.6667, 0.4628], ["Ga", 0.3333, 0.1667, 0.4628], ["Ga", 0.5, 0.5, 0.4628], ["Ga", 0.6667, 0.8333, 0.4628], ["Ga", 0.5, 0.0, 0.4628], ["Ga", 0.6667, 0.3333, 0.4628], ["Ga", 0.8333, 0.6667, 0.4628], ["Ga", 0.8333, 0.1667, 0.4628], ["N", 0.1667, 0.6667, 0.4498], ["N", 0.3333, 1.0, 0.4498], ["N", 0.1667, 0.1667, 0.4498], ["N", 0.3333, 0.5, 0.4498], ["N", 0.5, 0.8333, 0.4498], ["N", 0.5, 0.3333, 0.4498], ["N", 0.6667, 0.6667, 0.4498], ["N", 0.8333, 1.0, 0.4498], ["N", 0.6667, 0.1667, 0.4498], ["N", 0.8333, 0.5, 0.4498], ["N", 0.0, 0.8333, 0.4498], ["N", 1.0, 0.3333, 0.4498], ["Ga", 0.1667, 0.6667, 0.4102], ["Ga", 0.3333, 1.0, 0.4102], ["Ga", 0.1667, 0.1667, 0.4102], ["Ga", 0.3333, 0.5, 0.4102], ["Ga", 0.5, 0.8333, 0.4102], ["Ga", 0.5, 0.3333, 0.4102], ["Ga", 0.6667, 0.6667, 0.4102], ["Ga", 0.8333, 1.0, 0.4102], ["Ga", 0.6667, 0.1667, 0.4102], ["Ga", 0.8333, 0.5, 0.4102], ["Ga", 0.0, 0.8333, 0.4102], ["Ga", 1.0, 0.3333, 0.4102], ["N", 0.0, 0.5, 0.3973], ["N", 0.1667, 0.8333, 0.3973], ["N", 0.0, 0.0, 0.3973], ["N", 0.1667, 0.3333, 0.3973], ["N", 0.3333, 0.6667, 0.3973], ["N", 0.3333, 0.1667, 0.3973], ["N", 0.5, 0.5, 0.3973], ["N", 0.6667, 0.8333, 0.3973], ["N", 0.5, 0.0, 0.3973], ["N", 0.6667, 0.3333, 0.3973], ["N", 0.8333, 0.6667, 0.3973], ["N", 0.8333, 0.1667, 0.3973], ["Ga", 0.0, 0.5, 0.3576], ["Ga", 0.1667, 0.8333, 0.3576], ["Ga", 0.0, 0.0, 0.3576], ["Ga", 0.1667, 0.3333, 0.3576], ["Ga", 0.3333, 0.6667, 0.3576], ["Ga", 0.3333, 0.1667, 0.3576], ["Ga", 0.5, 0.5, 0.3576], ["Ga", 0.6667, 0.8333, 0.3576], ["Ga", 0.5, 0.0, 0.3576], ["Ga", 0.6667, 0.3333, 0.3576], ["Ga", 0.8333, 0.6667, 0.3576], ["Ga", 0.8333, 0.1667, 0.3576], ["N", 0.1667, 0.6667, 0.3447], ["N", 0.3333, 1.0, 0.3447], ["N", 0.1667, 0.1667, 0.3447], ["N", 0.3333, 0.5, 0.3447], ["N", 0.5, 0.8333, 0.3447], ["N", 0.5, 0.3333, 0.3447], ["N", 0.6667, 0.6667, 0.3447], ["N", 0.8333, 1.0, 0.3447], ["N", 0.6667, 0.1667, 0.3447], ["N", 0.8333, 0.5, 0.3447], ["N", 0.0, 0.8333, 0.3447], ["N", 1.0, 0.3333, 0.3447], ["H", 0.3333, 1.0, 0.324], ["H", 0.1667, 0.1667, 0.324], ["H", 0.3333, 0.5, 0.324], ["H", 0.5, 0.8333, 0.324], ["H", 0.6667, 0.6667, 0.324], ["H", 0.6667, 0.1667, 0.324], ["H", 0.8333, 0.5, 0.324], ["H", 0.0, 0.8333, 0.324], ["H", 1.0, 0.3333, 0.324], ["Ga", 0.0004, 0.5036, 0.0066], ["Ga", 0.1652, 0.8414, 0.9993], ["Ga", 0.0015, 0.007, 0.0004], ["Ga", 0.1668, 0.3339, 0.0003], ["Ga", 0.336, 0.6621, 0.9975], ["Ga", 0.339, 0.1795, 0.9992], ["Ga", 0.5095, 0.5024, 0.0007], ["Ga", 0.6667, 0.838, 0.9986], ["Ga", 0.4811, 0.9857, 0.9982], ["Ga", 0.678, 0.3267, 0.9994], ["Ga", 0.8318, 0.6745, 0.0001], ["Ga", 0.828, 0.1842, 0.0003], ["N", 0.1702, 0.6723, 0.0118], ["N", 0.3294, 0.0054, 0.0128], ["N", 0.167, 0.1697, 0.0137], ["N", 0.3362, 0.4983, 0.0124], ["N", 0.4966, 0.8293, 0.0123], ["N", 0.515, 0.3383, 0.013], ["N", 0.6705, 0.6758, 0.014], ["N", 0.8339, 0.0126, 0.0109], ["N", 0.6502, 0.1514, 0.0139], ["N", 0.8334, 0.5064, 0.0125], ["N", 0.9977, 0.8379, 0.0134], ["N", 0.001, 0.3375, 0.0144], ["Ga", 0.1698, 0.6698, 0.0524], ["Ga", 0.3338, 0.0017, 0.0519], ["Ga", 0.1671, 0.1667, 0.0525], ["Ga", 0.334, 0.5002, 0.0519], ["Ga", 0.5, 0.8332, 0.0517], ["Ga", 0.5019, 0.3336, 0.0521], ["Ga", 0.667, 0.6683, 0.0527], ["Ga", 0.8329, 0.0013, 0.0515], ["Ga", 0.6632, 0.1637, 0.0527], ["Ga", 0.8309, 0.5008, 0.053], ["Ga", 0.9998, 0.8341, 0.0524], ["Ga", 0.0004, 0.332, 0.0537], ["N", 0.0, 0.5, 0.0655], ["N", 0.1667, 0.8333, 0.0655], ["N", 0.0, 0.0, 0.0655], ["N", 0.1667, 0.3333, 0.0655], ["N", 0.3333, 0.6667, 0.0655], ["N", 0.3333, 0.1667, 0.0655], ["N", 0.5, 0.5, 0.0655], ["N", 0.6667, 0.8333, 0.0655], ["N", 0.5, 0.0, 0.0655], ["N", 0.6667, 0.3333, 0.0655], ["N", 0.8333, 0.6667, 0.0655], ["N", 0.8333, 0.1667, 0.0655], ["Ga", 0.0, 0.5, 0.1051], ["Ga", 0.1667, 0.8333, 0.1051], ["Ga", 0.0, 0.0, 0.1051], ["Ga", 0.1667, 0.3333, 0.1051], ["Ga", 0.3333, 0.6667, 0.1051], ["Ga", 0.3333, 0.1667, 0.1051], ["Ga", 0.5, 0.5, 0.1051], ["Ga", 0.6667, 0.8333, 0.1051], ["Ga", 0.5, 0.0, 0.1051], ["Ga", 0.6667, 0.3333, 0.1051], ["Ga", 0.8333, 0.6667, 0.1051], ["Ga", 0.8333, 0.1667, 0.1051], ["N", 0.1667, 0.6667, 0.1181], ["N", 0.3333, 1.0, 0.1181], ["N", 0.1667, 0.1667, 0.1181], ["N", 0.3333, 0.5, 0.1181], ["N", 0.5, 0.8333, 0.1181], ["N", 0.5, 0.3333, 0.1181], ["N", 0.6667, 0.6667, 0.1181], ["N", 0.8333, 1.0, 0.1181], ["N", 0.6667, 0.1667, 0.1181], ["N", 0.8333, 0.5, 0.1181], ["N", 0.0, 0.8333, 0.1181], ["N", 1.0, 0.3333, 0.1181], ["Ga", 0.1667, 0.6667, 0.1577], ["Ga", 0.3333, 1.0, 0.1577], ["Ga", 0.1667, 0.1667, 0.1577], ["Ga", 0.3333, 0.5, 0.1577], ["Ga", 0.5, 0.8333, 0.1577], ["Ga", 0.5, 0.3333, 0.1577], ["Ga", 0.6667, 0.6667, 0.1577], ["Ga", 0.8333, 1.0, 0.1577], ["Ga", 0.6667, 0.1667, 0.1577], ["Ga", 0.8333, 0.5, 0.1577], ["Ga", 0.0, 0.8333, 0.1577], ["Ga", 1.0, 0.3333, 0.1577], ["N", 0.0, 0.5, 0.1707], ["N", 0.1667, 0.8333, 0.1707], ["N", 0.0, 0.0, 0.1707], ["N", 0.1667, 0.3333, 0.1707], ["N", 0.3333, 0.6667, 0.1707], ["N", 0.3333, 0.1667, 0.1707], ["N", 0.5, 0.5, 0.1707], ["N", 0.6667, 0.8333, 0.1707], ["N", 0.5, 0.0, 0.1707], ["N", 0.6667, 0.3333, 0.1707], ["N", 0.8333, 0.6667, 0.1707], ["N", 0.8333, 0.1667, 0.1707], ["Ga", 0.0, 0.5, 0.2103], ["Ga", 0.1667, 0.8333, 0.2103], ["Ga", 0.0, 0.0, 0.2103], ["Ga", 0.1667, 0.3333, 0.2103], ["Ga", 0.3333, 0.6667, 0.2103], ["Ga", 0.3333, 0.1667, 0.2103], ["Ga", 0.5, 0.5, 0.2103], ["Ga", 0.6667, 0.8333, 0.2103], ["Ga", 0.5, 0.0, 0.2103], ["Ga", 0.6667, 0.3333, 0.2103], ["Ga", 0.8333, 0.6667, 0.2103], ["Ga", 0.8333, 0.1667, 0.2103], ["N", 0.1667, 0.6667, 0.2232], ["N", 0.3333, 1.0, 0.2232], ["N", 0.1667, 0.1667, 0.2232], ["N", 0.3333, 0.5, 0.2232], ["N", 0.5, 0.8333, 0.2232], ["N", 0.5, 0.3333, 0.2232], ["N", 0.6667, 0.6667, 0.2232], ["N", 0.8333, 1.0, 0.2232], ["N", 0.6667, 0.1667, 0.2232], ["N", 0.8333, 0.5, 0.2232], ["N", 0.0, 0.8333, 0.2232], ["N", 1.0, 0.3333, 0.2232], ["H", 0.3333, 1.0, 0.2439], ["H", 0.1667, 0.1667, 0.2439], ["H", 0.3333, 0.5, 0.2439], ["H", 0.5, 0.8333, 0.2439], ["H", 0.6667, 0.6667, 0.2439], ["H", 0.6667, 0.1667, 0.2439], ["H", 0.8333, 0.5, 0.2439], ["H", 0.0, 0.8333, 0.2439], ["H", 1.0, 0.3333, 0.2439], ["O", 0.3189, 0.6581, 0.6046], ["O", 0.3401, 0.8256, 0.6497], ["O", 0.2769, 0.9377, 0.8894], ["O", 0.1689, 0.6918, 0.9222], ["O", 0.18, 0.2443, 0.788], ["Sr", 0.1694, 0.5409, 0.7251], ["Sr", 0.3714, 0.7871, 0.8189], ["Al", 0.9991, 0.8462, 0.9492], ["O", 0.3041, 0.2757, 0.6654], ["O", 0.0419, 0.3036, 0.6443], ["O", 0.7792, 0.1422, 0.8812], ["O", 0.5125, 0.9379, 0.8594], ["Al", 0.4446, 0.9637, 0.8898], ["Sr", 0.7938, 0.6266, 0.8803], ["O", 0.7502, 0.0648, 0.823], ["O", 0.131, 0.3246, 0.9641], ["O", 0.0854, 0.4375, 0.7696], ["Al", 0.842, 0.148, 0.7299], ["O", 0.8268, 0.009, 0.7089], ["O", 0.6213, 0.4771, 0.6643], ["O", 0.7067, 0.1878, 0.7295], ["O", 0.8638, 0.4889, 0.7809], ["Sr", 0.6602, 0.6831, 0.6376], ["O", 0.3102, 0.5756, 0.8584], ["Sr", 0.206, 0.0452, 0.6365], ["O", 0.965, 0.7846, 0.7778], ["O", 0.7963, 0.2967, 0.9725], ["O", 0.4353, 0.9419, 0.9616], ["Sr", 0.2867, 0.4602, 0.6386], ["O", 0.0334, 0.6966, 0.87], ["Al", 0.8272, 0.6194, 0.7895], ["Al", 0.0478, 0.5646, 0.7818], ["Al", 0.3698, 0.7767, 0.681], ["O", 0.5097, 0.199, 0.6823], ["Al", 0.7966, 0.9359, 0.8296], ["O", 0.9847, 0.4621, 0.6049], ["O", 0.3095, 0.9814, 0.8159], ["Al", 0.4767, 0.5973, 0.7056], ["Sr", 0.0686, 0.8306, 0.8291], ["O", 0.6542, 0.5828, 0.7818], ["Sr", 0.4332, 0.4022, 0.7648], ["O", 0.062, 0.327, 0.8236], ["Al", 0.9147, 0.3105, 0.6253], ["Sr", 0.6044, 0.8388, 0.7644], ["Al", 0.7065, 0.2552, 0.887], ["O", 0.9618, 0.5931, 0.689], ["Al", 0.3486, 0.4685, 0.8387], ["O", 0.1174, 0.6373, 0.8134], ["O", 0.176, 0.1945, 0.918], ["Sr", 0.7259, 0.2131, 0.7827], ["Al", 0.0862, 0.7758, 0.694], ["O", 0.3411, 0.5157, 0.8038], ["Sr", 0.7776, 0.6297, 0.7096], ["O", 0.5494, 0.1346, 0.9046], ["Al", 0.0619, 0.1698, 0.9446], ["Sr", 0.8016, 0.343, 0.6906], ["O", 0.017, 0.8195, 0.7224], ["Al", 0.8348, 0.0018, 0.619], ["O", 0.9154, 0.1637, 0.9304], ["O", 0.3865, 0.1798, 0.6051], ["O", 0.653, 0.2378, 0.8519], ["O", 0.4365, 0.6322, 0.7373], ["Al", 0.1668, 0.3987, 0.7942], ["Sr", 0.4452, 0.2233, 0.8337], ["O", 0.6974, 0.8545, 0.6037], ["O", 0.8361, 0.1528, 0.6048], ["Sr", 0.6053, 0.3703, 0.6229], ["Al", 0.1221, 0.7844, 0.8989], ["O", 0.7851, 0.8711, 0.8625], ["Al", 0.33, 0.8139, 0.6154], ["O", 0.3514, 0.2371, 0.9651], ["O", 0.6345, 0.6483, 0.9142], ["O", 0.4865, 0.2208, 0.7841], ["O", 0.1324, 0.6856, 0.7559], ["Sr", 0.0149, 0.0286, 0.7678], ["Al", 0.6758, 0.0882, 0.8512], ["O", 0.2413, 0.9901, 0.7579], ["O", 0.4854, 0.5, 0.6072], ["Sr", 0.3135, 0.0797, 0.9314], ["O", 0.8104, 0.6497, 0.8245], ["Al", 0.3751, 0.0365, 0.7832], ["O", 0.2527, 0.7942, 0.7022], ["O", 0.066, 0.8553, 0.6652], ["O", 0.4847, 0.4399, 0.711], ["O", 0.7725, 0.3009, 0.6424], ["O", 0.0105, 0.8416, 0.9143], ["Sr", 0.5405, 0.7336, 0.8796], ["Al", 0.4707, 0.3372, 0.6812], ["Sr", 0.4577, 0.0399, 0.7229], ["O", 0.4562, 0.8466, 0.913], ["O", 0.3572, 0.6088, 0.682], ["O", 0.2602, 0.2792, 0.8435], ["O", 0.4808, 0.9658, 0.6044], ["Al", 0.6732, 0.685, 0.9482], ["O", 0.9939, 0.0142, 0.6078], ["Al", 0.7003, 0.9051, 0.6862], ["O", 0.1799, 0.8243, 0.6054], ["Sr", 0.5736, 0.0636, 0.6487], ["Sr", 0.9902, 0.6465, 0.6369], ["O", 0.8313, 0.075, 0.7619], ["Sr", 0.961, 0.0728, 0.8879], ["Sr", 0.6688, 0.0346, 0.9372], ["O", 0.1476, 0.8528, 0.963], ["O", 0.8025, 0.6201, 0.6074], ["O", 0.5301, 0.5225, 0.8418], ["Al", 0.0986, 0.8195, 0.753], ["O", 0.6569, 0.7954, 0.8115], ["O", 0.9844, 0.0202, 0.8222], ["Sr", 0.9721, 0.4205, 0.935], ["O", 0.4803, 0.9619, 0.7739], ["O", 0.5436, 0.9123, 0.6885], ["Al", 0.6449, 0.6326, 0.8167], ["O", 0.014, 0.0078, 0.9621], ["Sr", 0.0556, 0.5001, 0.8547], ["Al", 0.1121, 0.1983, 0.8224], ["Sr", 0.3552, 0.4294, 0.9375], ["O", 0.7795, 0.9686, 0.6533], ["O", 0.6439, 0.7263, 0.6909], ["O", 0.8251, 0.4188, 0.8986], ["O", 0.6737, 0.835, 0.9615], ["O", 0.5517, 0.5348, 0.9653], ["O", 0.3218, 0.6418, 0.9608], ["Al", 0.3322, 0.7781, 0.9406], ["O", 0.8391, 0.7064, 0.962], ["Sr", 0.0425, 0.1657, 0.6812], ["O", 0.9852, 0.2905, 0.7128]]}, "definitions": "The barrier for holes is the channel's valence edge less the insulator's, and that for electrons is the insulator's conduction edge less the channel's. By our own rule, the glass's valence edge passes over one filled level for every 20 anions, which in oxides usually puts it 0.2 to 0.7 eV under the highest, and with nitrogen can put it further. Its conduction edge passes over up to as many empty levels that are spread over fewer than ten atoms.", "run_times": ["r²SCAN and HSE06 on the channel's crystal (4 atoms): 11 s on 16 vCPUs (Intel Xeon).", "melt, quench and vibrations of the glass with PET-MAD, 6 runs (108 atoms): 1,453 to 2,055 s each on 4 vCPUs (AMD EPYC).", "r²SCAN relaxation of the glass in the DFT code, 6 runs (108 atoms): 130 to 742 s each on 16 vCPUs (AMD EPYC).", "levels of the glass in the DFT code, once with HSE06 and twice with dielectric-dependent PBE0, 6 runs (108 atoms): 203 to 327 s each on 16 vCPUs (AMD EPYC).", "melt and quench of the insulator on the channel with PET-MAD, 10 runs (294 atoms): 889 to 1,935 s each on 16 vCPUs (AMD EPYC, Intel Xeon).", "r²SCAN relaxation of the stack in the DFT code, 10 runs (384 atoms): 499 to 1,219 s each on 16 vCPUs (AMD EPYC, Intel Xeon)."]}